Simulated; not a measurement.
{"formula": "TiCuGe", "space_group": "Pnma", "property": "dilute substitutional solute", "of": {"solute": "Ru"}, "method": {"name": "r²SCAN supercell, relaxed in a fixed cell and corrected for its strain", "program": "dft", "known_error": "In pure non-magnetic metals, plain r²SCAN missed 22 measured heats of solution by 0.13 eV on average and up to 0.5, 32 changes of volume by 0.6 Å³ and up to 3.8, with transition metals' the worst, and 18 bindings with a vacancy by 0.07 eV and up to 0.2, and all three heats at saturation were 0.3 to 0.7 eV too high; no compound was checked."}, "notes": ["One atom of Ru took the place of one of Cu or Ti or Ge in a supercell of 48 atoms that repeats every 9.6 Å, and the atoms were relaxed in the fixed cell. Each of three unlike sites was calculated.", "The remaining notes are on the crystal's structure and ground state.", "A real form can lie above another if it is made at high pressure or temperature. DFT can also misrank two forms, as r²SCAN puts rutile above anatase, and hcp Co above bcc."], "structure": {"cell": {"a": 6.263, "b": 3.799, "c": 7.246}, "sites": [["Ti", "4c", 0.0212, 0.25, 0.1847], ["Cu", "4c", 0.1526, 0.25, 0.5672], ["Ge", "4c", 0.2632, 0.25, 0.8832]], "relaxed_in": "r²SCAN", "starting_structure": "a calculated one from the Materials Project"}, "values": {"replaces": "Cu", "heat_of_solution_from_its_element_eV": -0.65, "chemical_potential_of_the_replaced_atom_for_that_heat_from_its_element_eV": -0.05, "heat_of_solution_at_saturation_eV": 0.21, "change_of_volume_Å3_per_solute_atom": 2.7}, "ground_state": {"method": "r²SCAN", "program": "dft", "energy_above_hull_meV_per_atom": 22, "magnetic_order": "none"}, "notes_on_the_results": {"notes": ["Its heat of solution on Cu is −0.65 eV, counted from hcp Ru (space group P6_3/mmc), so dissolving it gives off heat. That is for the growth of the host that favours the solute most, with a chemical potential, counted from the element at 0 K, of −0.05 eV for Cu, in equilibrium with elemental Ge and solid Ti₅Ge₄ from the Materials Project. The heat would be 0.03 eV on Ti and 1.13 eV on Ge, in the growth that favours each. So those differences needn't be site preferences. The Ru prefers the site of Cu to that of Ti by 0.73 eV where the host is grown poorest in Cu, the site of Cu to that of Ti by 0.62 eV where it is poorest in Ti, and the site of Cu to that of Ti by 0.90 eV where it is poorest in Ge. At saturation the heat on Cu is 0.21 eV, with chemical potentials, counted from the elements at 0 K, of −0.86 eV for Ru and −0.05 eV for Cu, in equilibrium with elemental Ge, solid Ti₅Ge₄ from the Materials Project and solid Ru₂TiGe from the Materials Project. The higher the heat at saturation, the less dissolves.", "With the Ru on Cu, relaxing moves the nearest atoms: 4 Ge by 0.06 Å outwards on average; 2 Ti by 0.03 Å inwards. The Ru ends 0.10 Å off the site, and as nearest neighbours has 4 Ge at 2.45 to 2.48 Å, 5 Ti at 2.75 to 2.92 Å and 2 Cu at 2.77 Å. By the cell's stress and the host's bulk modulus, each atom of Ru would swell the crystal by 2.7 Å³, or 19% of a mean atom's volume. The Ru has next to no moment.", "On Ti the Ru would change the volume by −3.3 Å³, and has 5 Ge at 2.54 to 2.79 Å and 6 Cu at 2.84 to 3.02 Å. On Ge it would change the volume by +2.6 Å³, and has 5 Ti at 2.40 to 2.69 Å and 4 Cu at 2.49 to 2.57 Å.", "No site between the atoms was calculated. Each cell was relaxed again after the Ru had been pushed 0.3 Å off its place, so that no symmetry could hold it. That gained no more than 0.02 eV. A lower form may still have been missed. Zero-point motion and the entropy of vibrations are left out.", "The remaining notes are on the crystal's structure and ground state.", "The crystal lies 22 meV per atom above another structure of this formula, one built by analogy with a form of HfCuGe, in space group I4/mmm."]}, "run_times": {"this_property": ["Choice of a supercell: 2 s on 16 vCPUs (AMD EPYC).", "r²SCAN single point (12 atoms, 864 k-points): 95 s on 4 vCPUs (AMD EPYC 7R43).", "r²SCAN single point, 8 runs: from 14 s (12 atoms, 864 k-points) to 2.0 min (48 atoms, 6×6×6 k-mesh) on 16 vCPUs (AMD EPYC), summing to 9.8 min.", "r²SCAN relaxation in a fixed cell, 9 runs (48 atoms, 3×3×3 k-mesh): from 31 s (4 steps) to 88 s (6 steps) on 16 vCPUs, summing to 7.9 min.", "Together these used 4.9 vCPU-hours.", "Its runs, timed or not, include those on the perfect crystal, but not any shared ones behind its elements' energies and its competing phases."]}}